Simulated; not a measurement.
{"formula": "Zr3Pt2", "space_group": "P4/mbm", "property": "relaxed structure and formation energy", "method": {"name": "r²SCAN", "program": "dft", "known_error": "On alloys and other crystals with few anions or none in our tests, it missed measured formation enthalpies by 0.05 eV per atom and volumes by 1.5% on average. Its competing phases and elements may have used any of our builds. Put on one zero, their energies agreed within 0.13 meV per atom in nine of ten, but about one magnetic run in fifty ended in another state."}, "notes": ["A learned potential took the relaxation's first steps, and DFT finished it. No distortion of lower symmetry was looked for, except any that an order of spins or orbitals brings, so the crystal may be unstable against one.", "The values with spin–orbit coupling rest on a further run, with no atom moved. All the others leave it out.", "The hull is built from a list of measured and predicted phases of these elements, in the same method. Most of those were relaxed by a learned potential and then loosely by DFT, which in a few left the potential's cell as it was.", "In our tests the cohesive energies of 22 transition metals missed by 0.4 eV per atom on average, and a compound carries its elements' errors in proportion.", "The states at the Fermi level are averaged over about 0.1 eV.", "A label such as Zr1 counts that element's sites, in the structure's order.", "The formation energy is relative to ω-Zr (lower in r²SCAN than its usual form) and fcc Pt.", "Our list of phases has no other structure of this formula, so none was compared."], "caution": "Some of these results are doubtful; see the notes after them.", "values": {"formation_energy_eV_per_atom": -0.923, "energy_above_hull_meV_per_atom": 55, "cohesive_energy_eV_per_atom": 6.61, "band_gap_eV": 0.0, "states_at_fermi_level_per_eV_per_atom": 0.97, "unenhanced_sommerfeld_coefficient_mJ_per_K2_per_mol_of_atoms": 2.28, "density_g_per_cm3": 11.07, "volume_Å3_per_atom": 19.92, "magnetic_order": "none", "formation_energy_with_spin_orbit_eV_per_atom": -0.921, "band_gap_with_spin_orbit_eV": 0.0, "states_at_fermi_level_with_spin_orbit_per_eV_per_atom": 1.02, "dimensions_of_bonding": 3, "is_polar": false, "nearest_neighbours_Å": {"Zr–Pt": 2.76}, "neighbours": {"Zr1": "4 Pt at 2.99 Å and 10 Zr (8 at 3.31 and 2 at 3.43 Å)", "Zr2": "6 Pt (2 at 2.76 and 4 at 2.86 Å) and 7 Zr (4 at 3.31, 2 at 3.43 and 1 at 3.62 Å)", "Pt": "8 Zr (2 at 2.76, 4 at 2.86 and 2 at 2.99 Å) and 1 Pt at 2.82 Å"}, "lowest_mixture_of_other_formulas": [{"formula": "Zr2Pt", "space_group": "I4/mcm", "share_of_atoms": 0.6, "formation_energy_eV_per_atom": -0.825, "structure_is_by_analogy": true}, {"formula": "ZrPt", "space_group": "Cmcm", "share_of_atoms": 0.4, "formation_energy_eV_per_atom": -1.207, "structure_is_from": "the Materials Project"}], "energy_above_that_mixture_meV_per_atom": 55}, "structure": {"cell": {"a": 7.622, "c": 3.428}, "sites": [["Zr", "2a", 0, 0, 0], ["Zr", "4h", 0.168, 0.668, 0.5], ["Pt", "4g", 0.3693, 0.8693, 0]], "relaxed_in": "r²SCAN", "before_relaxation": {"source": "a calculated one from the Alexandria database", "space_group": "P4/mbm", "cell": {"a": 7.664, "c": 3.434}, "sites": [["Zr", "2a", 0, 0, 0], ["Zr", "4h", 0.1687, 0.6687, 0.5], ["Pt", "4g", 0.3699, 0.8699, 0]]}}, "notes_on_the_results": {"notes": ["In a separate calculation of its elastic constants at 0 K, a strain lowered the structure's energy, so it came out mechanically unstable. These values are for it undistorted.", "The relaxed crystal is itself among the listed phases, one from Alexandria.", "No lower state came from starting with parallel or opposed spins."]}, "run_times": {"relaxation_and_ground_state": ["The learned potential PET-MAD, first guess at the structure, which DFT may not use (10 atoms): 12 s on 4 vCPUs (Intel Xeon).", "r²SCAN single point, 11 runs (10 atoms): from 9 s (160 k-points, light settings) to 21 s (160 k-points, spin-polarised, light settings) on 4 vCPUs (AMD EPYC), summing to 3.2 min.", "r²SCAN single point, 6 runs (spin-polarised, light settings): from 12 s to 21 s (both of those: 10 atoms, 160 k-points) on 16 vCPUs (AMD EPYC), summing to 88 s.", "r²SCAN relaxation (10 atoms, 192 k-points, 5 steps): 21 s on 4 vCPUs (AMD EPYC).", "r²SCAN single point with band energies (10 atoms, 216 k-points, bands at 142 k-points): 11 s on 16 vCPUs (AMD EPYC).", "r²SCAN single point with density of states (10 atoms, 108 k-points, 864-point k-mesh for the density of states): 23 s on 4 vCPUs (AMD EPYC).", "r²SCAN+SOC single point with density of states (10 atoms, 108 k-points, 864-point k-mesh for the density of states): 24 s on 16 vCPUs (AMD EPYC).", "Together these used 50 vCPU-minutes."]}}